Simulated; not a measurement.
{"formula": "SrSb2F12", "space_group": "P-1", "property": "spin–orbit splittings at the band edges", "method": {"name": "r²SCAN with spin–orbit coupling", "program": "dft", "known_error": "In our tests on 11 semiconductors with no atom heavier than tellurium, r²SCAN's split-off energies were typically 5% under the measured ones (in Carrier and Wei, arXiv:cond-mat/0403409), while its gaps are usually too narrow, and its spin splittings have had only one test against measurement (Sakano et al., arXiv:1205.3005)."}, "notes": ["The bands, and so the gap, were made self-consistent with spin–orbit coupling, with no atom moved.", "The crystal has an inversion, which with time reversal keeps every level twofold, so no band's spins are split.", "Coordinates of k are in the reciprocal axes of the conventional cell.", "The remaining notes are on the crystal's structure and ground state.", "The gap of a halide in r²SCAN+rVV10 is typically 25 to 35% too narrow, by our tests."], "values": {"r²SCAN_gap_without_the_coupling_eV": 5.77, "r²SCAN_gap_with_the_coupling_eV": 5.77, "valence_top_at": "zone-boundary point k = (0, 0, 0.5)", "conduction_bottom_at": "Γ", "valence_spin_splitting_meV": 0, "valence_spin_splitting_coefficient_α_eV_Å": 0, "conduction_spin_splitting_meV": 0, "conduction_spin_splitting_coefficient_α_eV_Å": 0}, "structure": {"cell": {"a": 4.785, "b": 4.815, "c": 8.762, "alpha": 100.91, "beta": 91.36, "gamma": 97.76}, "sites": [["Sr", "1a", 0, 0, 0], ["Sb", "2i", 0.4114, 0.3062, 0.7246], ["F", "2i", 0.1295, 0.4532, 0.8615], ["F", "2i", 0.1705, 0.9541, 0.717], ["F", "2i", 0.2404, 0.4049, 0.555], ["F", "2i", 0.3041, 0.8594, 0.3833], ["F", "2i", 0.3559, 0.3357, 0.2115], ["F", "2i", 0.4424, 0.7946, 0.0872]], "relaxed_in": "r²SCAN+rVV10", "starting_structure": "a calculated one from the Open Quantum Materials Database"}, "ground_state": {"method": "r²SCAN+rVV10", "program": "dft", "energy_above_hull_meV_per_atom": 0, "magnetic_order": "none"}, "notes_on_the_results": {"notes": ["Without the coupling, neither edge is a threefold level that lies clear of the other bands, so no split-off energy is given.", "The remaining notes are on the crystal's structure and ground state.", "The crystal's relaxation began in space group P1 with 15 atoms in the primitive cell, and ended within 0.03 Å of the higher symmetry of space group P-1."]}, "run_times": {"this_property": ["r²SCAN single point (15 atoms, 48 k-points): 21 s on 4 vCPUs (Intel Xeon).", "r²SCAN single point (15 atoms, 216 k-points): 10 s on 16 vCPUs (AMD EPYC).", "r²SCAN single point with band energies (15 atoms, 48 k-points, bands at 175 k-points): 31 s on 16 vCPUs (Intel Xeon).", "r²SCAN single point with band energies (15 atoms, 48 k-points, bands at 15 k-points): 28 s on 4 vCPUs (Intel Xeon).", "r²SCAN+SOC single point with band energies (15 atoms, 48 k-points, with a search for the band edges over many further k-points): 40 s on 16 vCPUs (Intel Xeon).", "Together these used 25 vCPU-minutes."]}}